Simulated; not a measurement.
{"formula": "V5Ge3", "space_group": "P6_3/mcm", "property": "vacancy", "of": {"defect": "V vacancy", "site": ["V", "4d", "1/3", "2/3", 0], "charge": 0}, "method": {"name": "r²SCAN supercell, relaxed in a fixed cell", "program": "dft", "known_error": "In 25 pure metals the vacancy's energy was 0.3 eV from the measured one on average and up to 1.1 eV off; no alloy or metallic compound was checked, and of magnetic compounds only two oxides, whose O vacancies were 0.3 and 0.9 eV too high."}, "notes": ["It is in a ferrimagnetic supercell of 96 atoms that repeats every 12.3 Å.", "In the compound the chemical potential of V is at most its element's, and wherever it is lower, the vacancy costs less by as much.", "An element's sites are numbered in the order in which the structure lists them.", "The remaining notes are on the crystal's structure and ground state.", "A real form can lie above another if it is made at high pressure or temperature. DFT can also misrank two forms, as r²SCAN puts rutile above anatase, and hcp Co above bcc.", "r²SCAN can give a metal moments that are too large, or that the real one lacks, and can choose the wrong order."], "caution": "The crystal's structure or ground state is in some doubt; see the notes after the results.", "values": {"formation_energy_with_its_atom_put_in_its_element_eV": 1.59, "the_same_with_no_atom_moved_eV": 1.87, "element_as": "bcc V (space group Im-3m)", "change_of_net_moment_muB": -1.6}, "structure": {"cell": {"a": 7.296, "c": 4.973}, "sites": [["V", "4d", "1/3", "2/3", 0], ["V", "6g", 0.2503, 0, 0.25], ["Ge", "6g", 0.6103, 0, 0.25]], "relaxed_in": "r²SCAN", "starting_structure": "a calculated one from the Materials Project"}, "ground_state": {"method": "r²SCAN", "program": "dft", "energy_above_hull_meV_per_atom": 39, "magnetic_order": "ferrimagnetic"}, "notes_on_the_results": {"notes": ["Of the sites that DFT relaxed, the cheapest is V1.", "Relaxing moves the nearest atoms: 2 V by 0.02 Å inwards on average; 6 Ge by 0.09 Å inwards on average.", "A learned potential (PET-OMat) finds the crystal itself ready to distort, which may be its own error, so DFT started from the undistorted crystal. Other minima weren't looked for, and one may be lower. Also relaxed: V2, 0.22 eV higher (its largest move is Ge's 0.26 Å); another V2, 0.26 eV higher (its largest move is Ge's 0.28 Å); another V1, 0.30 eV higher (its largest move is Ge's 0.12 Å). That comparison is only on the relaxation's coarser k-points.", "The remaining notes are on the crystal's structure and ground state.", "The crystal lies 39 meV per atom above another structure of this formula, one from the Materials Project in space group I4/mcm.", "A non-collinear magnetic order, of which none was calculated, is likely to be lower.", "In its magnetic order, a distortion strains the crystal by up to 0.6% and shifts atoms by up to 0.03 Å, which is averaged out in the structure that is given."]}, "run_times": {"this_property": ["The learned potential PET-OMat, relaxations of a supercell with a vacancy (95 atoms, 4 defect positions): 60 s on 16 vCPUs (Intel Xeon).", "r²SCAN relaxation in a fixed cell, 5 runs (16 k-points, spin-polarised): from 5.8 min (95 atoms, 5 steps) to 15 min (95 atoms, 6 steps) on 16 vCPUs (AMD EPYC), summing to 43 min.", "r²SCAN single point, 3 runs (spin-polarised): from 15 s (16 atoms, 96 k-points) to 4.7 min (95 atoms, 16 k-points) on 16 vCPUs (AMD EPYC), summing to 6.2 min.", "r²SCAN single point (95 atoms, 120 k-points, spin-polarised): 10 min on 32 vCPUs (AMD EPYC).", "Together these used 19 vCPU-hours.", "Its runs, timed or not, include those on the perfect crystal, but not any shared ones behind its element's energy."]}}